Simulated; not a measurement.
{"what": "Decomposition of SiH3CH2CHCH2 in the gas", "formula": "SiC3H8", "about": "The first step by which one uncharged molecule falls into two, in the gas, which competes with atomic layer deposition. Routes of several steps, chains of radicals, reactions between molecules and those on surfaces weren't searched, and any of them can be far faster. The molecule is a precursor, a co-reactant or a possible by-product of a cycle that deposits a conductor, and may never have been made. Formulas show which atoms are joined, and no multiple bonds.", "method": {"program": "The DFT code, in Gaussian basis sets, with all electrons and scalar relativity (X2C), but for the values that are marked as in plane waves.", "search": "The learned potential OrbMol-v2 searched each species' shapes, conformers and spins. It also ranked the breaking of every bond outside a ring, and the usual eliminations, in which an atom or group moves through a ring of up to six to another that then leaves. It sought the saddles of up to six with low products. DFT followed the loss of each ligand from a metal, and what the potential found likeliest of the rest. Retro-ene steps, those that break two bonds of a ring, and most within one alkyl group weren't searched.", "structures": "The lowest few forms of each low spin, and the saddles, were relaxed in PBE0-D3(BJ), which also gave the harmonic vibrations. That used x2c-TZVPPall on C and H, and the energies' basis on other atoms.", "energies": "Single points on those structures, each with a search for lower electronic states, in x2c-TZVPPall (quadruple zeta from K on) with added diffuse functions, and with no counterpoise correction. Open shells are unrestricted, and so is a singlet where that lowers it. Each species has the spin that is lowest in ωB97M-V, which is the main method, and a saddle has the molecule's. ωB97M(2) is a double hybrid, which can fail badly for a partly filled d shell.", "CCSD(T)": "On restricted Hartree–Fock orbitals, in x2c-TZVPPall, plus MP2's change on going to x2c-QZVPPall with added diffuse functions. Hf to Hg instead have cc-pwCVTZ-PP and cc-pwCVQZ-PP, with core potentials. The valence is correlated, with any shells just under it. It isn't extrapolated to a complete basis.", "plane_waves": "Four functionals that are used on metals' surfaces are shown for comparison, and enter no rate. They are PAW single points on the same structures and spins, with 10 Å or more between periodic images, and cutoffs centred on 510 or 570 eV. RPBE has no dispersion, and optB88-vdW is close kin to rev-vdW-DF2, so their agreement shows little.", "thermal_terms": "An ideal gas of rigid rotors with unscaled harmonic vibrations, in one conformer. The entropy of modes under about 100 cm⁻¹ is damped by Grimme's formula. All the methods share these terms, and the spin–orbit shift.", "charges_and_bond_orders": "Intrinsic charges come from the DFT code's own form of intrinsic atomic orbitals, and bond orders are Wiberg–Mayer indices in similar orbitals.", "rates": "A channel with a saddle has transition-state theory's rate, with no tunnelling. One without is a rough ceiling, as no path was calculated: the equilibrium constant, times the rate at which its products would rejoin at every collision of hard spheres 5 Å across. That ceiling and kT/h cap every channel. A barrier to rejoining, a change of spin or the need to line up can make the real rate lower by powers of ten. Each is then slowed to 100 Pa of N2 by Lindemann and Hinshelwood's formula, with strong collisions and harmonic states. They're forward rates alone, and an error of 10 kJ/mol changes one 8-fold at 300 °C. The shared entropies' error can be tenfold too, and isn't in the spread."}, "check_against_measurements": "On 36 measured main-group bond enthalpies (nearly all to H, halogens or alkyls, and none of them to Ga or In), ωB97M-V is off by a mean of 10 kJ/mol (3.1%), and passes the marks that were set beforehand. A check on 9 measured activation energies (of β-hydride elimination from alkyls of B, Al and Ga, and of the decay of SiH4, Si2H6 and GeH4) missed its marks, as only 5 gave a saddle in PBE0. With ωB97M-V added for such saddles, 9 of the same cases give one, and ωB97M-V is off by a mean of 10 kJ/mol (6.3%), and most on Si2H6, whose saddle lies under its products. Its changes between like molecules are 83% off, and too few are clear for a verdict. Against 5 measured rates of silanes' and aluminium alkyls' eliminations at high pressure, the rates were off by a mean factor of 18.1 in ωB97M-V, 19.8 in PBE0-D3(BJ) and 86.0 in r²SCAN-D4. As free-energy barriers, in ωB97M-V, 8 differences between them of over 0.2 eV (0.68 on average) were 29% off, and 100% had the right sign. So ωB97M-V missed our pass mark (tenfold, with differences under 50% off and 85% right in sign). No transition metal's rate was checked, nor the slowing at low pressure.", "searched": {"starts_of_the_molecule": 32, "channels_ranked_by_the_learned_potential": 11, "saddles_sought": 3, "saddles_that_it_found": 2}, "doubts": ["A molecule with a ring or a multiple bond often falls apart fastest by a shift of hydrogen, a retro-ene step or its ring's opening, which the total lacks.", "Some of these results are doubtful; see the notes after them."], "channels": [{"reaction": "SiH3CH2CHCH2 → CH2CHCH2 + SiH3", "how": "a covalent bond breaks", "products_less_the_molecule": {"enthalpy_at_298_K_kJ_per_mol": {"ωB97M-V": 304.7, "PBE0-D3(BJ)": 284.0, "r²SCAN-D4": 263.6, "ωB97M(2)": 307.0, "CCSD(T)": 298.1}, "agreement": "They agree on its sign, and span 43 kJ/mol, or 14% of ωB97M-V's.", "the_same_in_plane_waves": {"rev-vdW-DF2": 278.7, "r²SCAN+rVV10": 265.0, "optB88-vdW": 276.0, "RPBE": 251.2}, "PBE0-D3(BJ)_entropy_at_298_K_and_1_bar_J_per_mol_K": 151}, "ceiling_on_the_forward_rate_at_300_°C": {"log10_per_s_in_100_Pa_of_N2": {"ωB97M-V": -9.8, "PBE0-D3(BJ)": -7.9, "r²SCAN-D4": -6.1, "ωB97M(2)": -10.0, "CCSD(T)": -9.2}, "in_ωB97M-V": {"at_high_pressure": {"log10_per_s": -9.8, "Arrhenius_energy_kJ_per_mol": 304, "log10_of_the_prefactor_per_s": 17.9}, "log10_of_the_share_of_10_Pa_of_this_reactant_that_this_step_alone_would_split_at_equilibrium": -7.9}}}, {"reaction": "SiH3CH2CHCH2 → CH3CHCH2 + SiH2", "how": "H and C join and leave the same Si", "products_less_the_molecule": {"enthalpy_at_298_K_kJ_per_mol": {"ωB97M-V": 220.4, "PBE0-D3(BJ)": 236.6, "r²SCAN-D4": 242.8, "ωB97M(2)": 225.1, "CCSD(T)": 221.5}, "agreement": "They agree on its sign, and span 22 kJ/mol, or 10% of ωB97M-V's.", "the_same_in_plane_waves": {"rev-vdW-DF2": 220.5, "r²SCAN+rVV10": 244.2, "optB88-vdW": 220.7, "RPBE": 202.9}, "PBE0-D3(BJ)_entropy_at_298_K_and_1_bar_J_per_mol_K": 149}, "saddle": {"notes": "It's the lowest of 32 tries with the learned potential, refined in PBE0-D3(BJ). It was followed downhill to both sides in PBE0-D3(BJ).", "over_the_molecule": {"enthalpy_at_298_K_kJ_per_mol": {"ωB97M-V": 286.7, "PBE0-D3(BJ)": 268.7, "r²SCAN-D4": 260.3, "ωB97M(2)": 290.4, "CCSD(T)": 280.6}, "agreement": "They agree on its sign, and span 30 kJ/mol, or 11% of ωB97M-V's.", "the_same_in_plane_waves": {"rev-vdW-DF2": 244.4, "r²SCAN+rVV10": 260.9, "optB88-vdW": 248.7, "RPBE": 244.2}, "PBE0-D3(BJ)_entropy_at_298_K_and_1_bar_J_per_mol_K": 3}, "in_PBE0-D3(BJ)": {"imaginary_wavenumber_cm⁻¹": 1113, "breaking": [{"bond": "Si–H", "length_Å": 1.51, "PBE0_order": 0.71}, {"bond": "Si–C", "length_Å": 2.325, "PBE0_order": 0.67}], "forming": [{"bond": "C–H", "length_Å": 1.572, "PBE0_order": 0.25}], "atoms_Å": "C 0.000 0.000 0.000; H 0.279 -0.741 -0.737; H -0.240 0.993 -0.364; C -0.048 -0.296 1.298; H 0.223 -1.295 1.627; C -0.389 0.654 2.353; H -0.827 0.228 3.249; H -0.989 1.497 2.010; Si 1.610 1.138 3.437; H 0.946 1.025 4.767; H 0.702 1.784 2.417; H 2.046 -0.224 3.034"}}, "forward_rate_at_300_°C": {"log10_per_s_in_100_Pa_of_N2": {"ωB97M-V": -12.9, "PBE0-D3(BJ)": -11.3, "r²SCAN-D4": -10.5, "ωB97M(2)": -13.3, "CCSD(T)": -12.4}, "in_ωB97M-V": {"at_high_pressure": {"log10_per_s": -12.9, "Arrhenius_energy_kJ_per_mol": 291, "log10_of_the_prefactor_per_s": 13.6}, "log10_of_the_share_of_10_Pa_of_this_reactant_that_this_step_alone_would_split_at_equilibrium": -4.1}}}, {"reaction": "SiH3CH2CHCH2 → SiH3CHCHCH2 + H", "how": "a covalent bond breaks", "products_less_the_molecule": {"enthalpy_at_298_K_kJ_per_mol": {"ωB97M-V": 356.4, "PBE0-D3(BJ)": 339.7, "r²SCAN-D4": 329.9, "ωB97M(2)": 359.5, "CCSD(T)": 356.8}, "agreement": "They agree on its sign, and span 30 kJ/mol, or 8% of ωB97M-V's.", "the_same_in_plane_waves": {"rev-vdW-DF2": 348.2, "r²SCAN+rVV10": 330.1, "optB88-vdW": 343.7, "RPBE": 325.5}, "PBE0-D3(BJ)_entropy_at_298_K_and_1_bar_J_per_mol_K": 112}, "ceiling_on_the_forward_rate_at_300_°C": {"log10_per_s_in_100_Pa_of_N2": {"ωB97M-V": -15.9, "PBE0-D3(BJ)": -14.4, "r²SCAN-D4": -13.5, "ωB97M(2)": -16.2, "CCSD(T)": -15.9}, "in_ωB97M-V": {"at_high_pressure": {"log10_per_s": -15.9, "Arrhenius_energy_kJ_per_mol": 359, "log10_of_the_prefactor_per_s": 16.8}, "log10_of_the_share_of_10_Pa_of_this_reactant_that_this_step_alone_would_split_at_equilibrium": -11.2}}}, {"reaction": "SiH3CH2CHCH2 → CH2CCH2 + SiH4", "how": "an elimination", "products_less_the_molecule": {"enthalpy_at_298_K_kJ_per_mol": {"ωB97M-V": 154.1, "PBE0-D3(BJ)": 164.9, "r²SCAN-D4": 152.5, "ωB97M(2)": 158.7, "CCSD(T)": 155.5}, "agreement": "They agree on its sign, and span 12 kJ/mol, or 8% of ωB97M-V's.", "the_same_in_plane_waves": {"rev-vdW-DF2": 142.0, "r²SCAN+rVV10": 155.1, "optB88-vdW": 139.6, "RPBE": 123.2}, "PBE0-D3(BJ)_entropy_at_298_K_and_1_bar_J_per_mol_K": 124}, "saddle": "In 48 tries the learned potential found no saddle that joins these, which doesn't show that there is none. It has no rate."}], "these_channels_together": {"conditions": "10 Pa of the vapour in 100 Pa of N2. In ωB97M-V at 300 °C the fastest is SiH3CH2CHCH2 → CH2CHCH2 + SiH3, which has only a ceiling. It's for single molecules, with no oligomer counted.", "fastest_of_them_at_300_°C": "the same in every method", "log10_of_the_ceiling_on_the_forward_rate_per_s": {"100 °C": {"ωB97M-V": -24.7, "PBE0-D3(BJ)": -21.8, "r²SCAN-D4": -18.9, "ωB97M(2)": -25.0, "CCSD(T)": -23.8}, "200 °C": {"ωB97M-V": -15.7, "PBE0-D3(BJ)": -13.4, "r²SCAN-D4": -11.1, "ωB97M(2)": -15.9, "CCSD(T)": -15.0}, "300 °C": {"ωB97M-V": -9.8, "PBE0-D3(BJ)": -7.9, "r²SCAN-D4": -6.1, "ωB97M(2)": -10.0, "CCSD(T)": -9.2}, "400 °C": {"ωB97M-V": -5.7, "PBE0-D3(BJ)": -4.1, "r²SCAN-D4": -2.6, "ωB97M(2)": -5.9, "CCSD(T)": -5.2}}, "spread_across_methods_in_powers_of_ten": {"100 °C": 6.1, "200 °C": 4.8, "300 °C": 3.9, "400 °C": 3.3}, "°C_at_which_the_ceiling_on_the_forward_rate_reaches_0.01_per_s": {"ωB97M-V": 525, "PBE0-D3(BJ)": 470, "r²SCAN-D4": 420, "ωB97M(2)": 535, "CCSD(T)": 510}, "°C_at_which_SiH3CH2CHCH2 → CH2CHCH2 + SiH3_alone_would_split_1%_of_10_Pa_of_its_reactant_at_equilibrium": {"ωB97M-V": 720, "PBE0-D3(BJ)": 650, "r²SCAN-D4": 585, "ωB97M(2)": 725, "CCSD(T)": 695}}, "species": [{"species": "SiH3CH2CHCH2", "spin_in_ωB97M-V": "singlet", "in_PBE0-D3(BJ)": {"bond_lengths_Å": {"C–H": [1.08, 1.09], "C–C": [1.33, 1.49], "Si–C": [1.89], "Si–H": [1.49]}, "dipole_moment_D": 0.57, "highest_filled_level_eV": -7.21, "orbital_gap_eV": 7.03, "zero_point_energy_kJ_per_mol": 249.1, "entropy_at_298_K_J_per_mol_K": 323, "atoms_Å": "C 0.000 0.000 0.000; H 0.114 -0.920 -0.559; H 0.114 0.930 -0.548; C -0.270 -0.010 1.299; H -0.372 -0.969 1.803; C -0.406 1.196 2.162; H -1.289 1.120 2.803; H -0.514 2.100 1.558; Si 1.096 1.407 3.283; H 1.318 0.167 4.073; H 0.888 2.540 4.225; H 2.306 1.674 2.464"}}, {"species": "CH2CHCH2", "spin_in_ωB97M-V": "doublet", "in_PBE0-D3(BJ)": {"bond_lengths_Å": {"C–H": [1.08, 1.09], "C–C": [1.38]}, "atoms_Å": "C 0.000 0.000 0.000; H -0.491 -0.915 0.302; H 0.839 0.341 0.595; C -0.421 0.713 -1.101; H -1.267 0.323 -1.661; C 0.154 1.884 -1.545; H -0.220 2.401 -2.418; H 1.000 2.319 -1.027"}}, {"species": "SiH3", "spin_in_ωB97M-V": "doublet", "in_PBE0-D3(BJ)": {"bond_lengths_Å": {"Si–H": [1.49]}, "atoms_Å": "Si 0.000 0.000 0.000; H 0.449 -0.590 1.287; H 0.640 -0.681 -1.155; H 0.249 1.464 -0.035"}}, {"species": "SiH3CHCHCH2", "spin_in_ωB97M-V": "doublet", "in_PBE0-D3(BJ)": {"bond_lengths_Å": {"C–H": [1.08, 1.09], "C–C": [1.38, 1.39], "Si–C": [1.85], "Si–H": [1.49]}, "atoms_Å": "C 0.000 0.000 0.000; H -0.918 -0.003 0.576; H 0.930 -0.138 0.535; C -0.025 0.173 -1.364; H 0.930 0.166 -1.887; C -1.175 0.355 -2.118; H -2.119 0.358 -1.576; Si -1.189 0.587 -3.951; H -1.804 1.890 -4.324; H -1.980 -0.481 -4.623; H 0.209 0.546 -4.458"}}, {"species": "H", "spin_in_ωB97M-V": "doublet"}, {"species": "CH3CHCH2", "spin_in_ωB97M-V": "singlet", "in_PBE0-D3(BJ)": {"bond_lengths_Å": {"C–H": [1.08, 1.09], "C–C": [1.32, 1.49]}, "atoms_Å": "C 0.000 0.000 0.000; H 0.525 0.502 0.806; H -0.525 0.626 -0.711; C 0.003 -1.321 -0.107; H -0.538 -1.779 -0.932; C 0.697 -2.253 0.824; H 1.432 -2.864 0.292; H 1.212 -1.713 1.619; H -0.012 -2.948 1.284"}}, {"species": "SiH2", "spin_in_ωB97M-V": "singlet", "in_PBE0-D3(BJ)": {"bond_lengths_Å": {"Si–H": [1.52]}, "atoms_Å": "Si 0.000 0.000 0.000; H 1.512 0.040 -0.197; H -0.111 -1.256 -0.858"}}, {"species": "CH2CCH2", "spin_in_ωB97M-V": "singlet", "in_PBE0-D3(BJ)": {"bond_lengths_Å": {"C–H": [1.08], "C–C": [1.3]}, "atoms_Å": "C 0.000 0.000 0.000; H -0.101 0.753 0.773; H -0.840 -0.154 -0.668; C 1.090 -0.696 -0.121; C 2.181 -1.391 -0.241; H 2.994 -1.053 -0.872; H 2.307 -2.331 0.285"}}, {"species": "SiH4", "spin_in_ωB97M-V": "singlet", "in_PBE0-D3(BJ)": {"bond_lengths_Å": {"Si–H": [1.48]}, "atoms_Å": "Si 0.000 0.000 0.000; H 0.580 -1.203 -0.647; H -1.401 0.180 -0.455; H 0.023 -0.172 1.474; H 0.798 1.194 -0.371"}}], "relaxed_again_in_plane_waves": {"method": "From the same search, relaxed in rev-vdW-DF2 with the spin held, and with vibrations by finite differences. Its entropy is harmonic, at 1 bar, with softer modes raised to 50 cm⁻¹.", "species": [{"species": "SiH3CH2CHCH2", "in_rev-vdW-DF2": {"spin": "singlet", "entropy_at_298_K_J_per_mol_K": 321, "wavenumbers_cm⁻¹_(imaginary_as_negative)": "86 144 219 400 510 573 581 752 824 889 897 920 922 929 988 1032 1142 1182 1289 1389 1415 1643 2149 2159 2168 2933 2983 3034 3044 3132"}}]}, "notes_on_the_results": {"doubts": ["The total lacks SiH3CH2CHCH2 → CH2CCH2 + SiH4, which has no rate but may be faster.", "The DFT code warned of CH2CHCH2 in CCSD(T) (reference not lowest), so that method's value is less sure."]}, "run_times": ["search over shapes, conformers and spins, with the learned potential OrbMol-v2, 8 runs (3 to 12 atoms): 11 to 42 s each on 4 vCPUs (AMD EPYC, Intel Xeon).", "rev-vdW-DF2 relaxations and vibrations in plane waves, in the DFT code (12 atoms): 776 s on 8 vCPUs (AMD EPYC).", "single points in four functionals in plane waves, in the DFT code, 12 runs (1 to 12 atoms): 58 to 189 s each on 8 vCPUs (AMD EPYC).", "PBE0-D3(BJ) relaxations and vibrations, in the DFT code, 9 runs (1 to 12 atoms): 3 to 92 s each on 4 vCPUs (AMD EPYC).", "single points in four functionals, with PBE0's charges and bond orders, in the DFT code, 10 runs (1 to 12 atoms): 4 to 56 s each on 4 vCPUs (AMD EPYC).", "survey of the ways to fall apart, with the learned potential OrbMol-v2 (12 atoms): 24 s on 4 vCPUs (Intel Xeon).", "CCSD(T) in a triple-zeta basis, and MP2 in a quadruple-zeta one, in the DFT code, 6 runs (8 to 12 atoms): 7 to 82 s each on 8 vCPUs (AMD EPYC).", "CCSD(T) in a triple-zeta basis, and MP2 in a quadruple-zeta one, in the DFT code, 5 runs (1 to 7 atoms): 2 to 6 s each on 4 vCPUs (AMD EPYC).", "search for a saddle point, with the learned potential OrbMol-v2, 3 runs (12 atoms): 110 to 224 s each on 4 vCPUs (AMD EPYC, Intel Xeon).", "PBE0-D3(BJ) saddle search and vibrations, in the DFT code (12 atoms): 108 s on 4 vCPUs (AMD EPYC)."]}